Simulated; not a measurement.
{"formula": "LaAuGa3", "space_group": "I4mm", "property": "relaxed structure and formation energy", "method": {"name": "r²SCAN", "program": "our DFT code", "known_error": "On alloys and other crystals with few anions or none in our tests, it missed measured formation enthalpies by 0.05 eV per atom and volumes by 1.5% on average. Its competing phases and elements may have used one too. Put on one zero, their energies agreed within 0.13 meV per atom in nine of ten, but about one magnetic run in fifty ended in another state."}, "notes": ["A learned potential took the relaxation's first steps, and DFT finished it. No distortion of lower symmetry was looked for, except any that an order of spins or orbitals brings, so the crystal may be unstable against one.", "The values with spin–orbit coupling rest on a further run, with no atom moved. All the others leave it out. In our tests on six compounds, our DFT code and VASP differed by 0.01 eV per atom on average in the coupling's effect on the formation energy.", "The hull is built from a list of measured and predicted phases of these elements, in the same method. Most of those were relaxed by a learned potential and then loosely by DFT, which in a few left the potential's cell as it was.", "In our tests the cohesive energies of 22 transition metals missed by 0.4 eV per atom on average, and a compound carries its elements' errors in proportion.", "The states at the Fermi level are averaged over about 0.1 eV.", "A label such as Ga1 counts that element's sites, in the structure's order.", "The formation energy is relative to double hcp La, fcc Au and α-Ga."], "caution": "Some of these results are doubtful; see the notes after them.", "values": {"formation_energy_eV_per_atom": -0.729, "energy_above_hull_meV_per_atom": 0, "cohesive_energy_eV_per_atom": 3.9, "band_gap_eV": 0.0, "states_at_fermi_level_per_eV_per_atom": 0.26, "unenhanced_sommerfeld_coefficient_mJ_per_K2_per_mol_of_atoms": 0.62, "density_g_per_cm3": 8.81, "volume_Å3_per_atom": 20.54, "magnetic_order": "none", "formation_energy_with_spin_orbit_eV_per_atom": -0.746, "band_gap_with_spin_orbit_eV": 0.0, "states_at_fermi_level_with_spin_orbit_per_eV_per_atom": 0.26, "dimensions_of_bonding": 3, "is_polar": true, "nearest_neighbours_Å": {"Au–Ga": 2.51, "La–Ga": 3.26}, "neighbours": {"La": "12 Ga (4 at 3.26, 4 at 3.35 and 4 at 3.57 Å) and 4 Au at 3.43 Å", "Au": "5 Ga (1 at 2.51 and 4 at 2.57 Å) and 4 La at 3.43 Å", "Ga1": "1 Au at 2.51 Å, 4 Ga at 2.66 Å and 4 La at 3.26 Å", "Ga2": "2 Au at 2.57 Å, 6 Ga (2 at 2.66 and 4 at 3.10 Å) and 4 La (2 at 3.35 and 2 at 3.57 Å) [distorted cuboctahedron]"}, "lowest_mixture_of_other_formulas": [{"formula": "La2Au3Ga5", "space_group": "Ibam", "share_of_atoms": 0.5, "formation_energy_eV_per_atom": -0.757, "structure_is_from": "Alexandria"}, {"formula": "La2AuGa7", "space_group": "P4mm", "share_of_atoms": 0.5, "formation_energy_eV_per_atom": -0.654, "structure_is_from": "the Materials Project"}], "energy_above_that_mixture_meV_per_atom": -24}, "structure": {"cell": {"a": 4.38, "c": 10.706}, "sites": [["La", "2a", 0, 0, 0], ["Au", "2a", 0, 0, 0.3616], ["Ga", "2a", 0, 0, 0.5962], ["Ga", "4b", 0, 0.5, 0.2365]], "relaxed_in": "r²SCAN", "before_relaxation": {"source": "a calculated one from the Alexandria database", "space_group": "I4mm", "cell": {"a": 4.416, "c": 10.805}, "sites": [["La", "2a", 0, 0, 0], ["Au", "2a", 0, 0, 0.3631], ["Ga", "2a", 0, 0, 0.5963], ["Ga", "4b", 0, 0.5, 0.2367]]}}, "notes_on_the_results": {"notes": ["Learned potentials relaxed some other structures of this formula and put them higher, and DFT didn't calculate them, so one may still be lower. The nearest is in space group I-4m2, and is estimated to lie about 30 meV per atom higher.", "The relaxed crystal is itself among the listed phases, one built by analogy with a form of PrAuGa₃.", "No lower state came from starting with parallel or opposed spins."]}, "run_times": {"relaxation_and_ground_state": ["The learned potential PET-MAD, first guess at the structure, which DFT may not use (5 atoms): 18 s on 4 vCPUs (AMD EPYC).", "Our DFT code, r²SCAN single point, 10 runs: from 7 s (5 atoms, 392 k-points, light settings) to 22 s (10 atoms, 200 k-points, spin-polarised, light settings) on 4 vCPUs (AMD EPYC), summing to 1.9 min.", "Our DFT code, r²SCAN single point (10 atoms, 256 k-points, spin-polarised, light settings): 24 s on 16 vCPUs (AMD EPYC).", "Our DFT code, r²SCAN relaxation, 2 runs (5 atoms): 19 s (400 k-points, 7 steps) and 20 s (864 k-points, 5 steps) on 4 vCPUs (AMD EPYC).", "Our DFT code, r²SCAN single point with band energies (5 atoms, 512 k-points, bands at 184 k-points): 19 s on 4 vCPUs (AMD EPYC).", "Our DFT code, r²SCAN single point with density of states (5 atoms, 243 k-points, 1,944-point k-mesh for the density of states): 13 s on 4 vCPUs (AMD EPYC).", "Our DFT code, r²SCAN+SOC single point with density of states (5 atoms, 243 k-points, 1,944-point k-mesh for the density of states): 18 s on 16 vCPUs (AMD EPYC).", "Together these used 25 vCPU-minutes."]}}